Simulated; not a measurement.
{"formula": "WCl6", "space_group": "R-3", "property": "relaxed structure and ground state", "method": {"name": "r²SCAN+rVV10", "program": "dft", "spin_orbit_shift_from": {"band gap": "r²SCAN+rVV10+SOC", "formation energy": "r²SCAN+rVV10+SOC"}, "in_general": "The crystal is relaxed with density functional theory in a plane-wave PAW code, using r²SCAN+rVV10, with spin. That is r²SCAN, a meta-GGA functional, with the nonlocal rVV10 term for dispersion forces. DFT starts from a learned potential's guess (PET-MAD or PET-OMat) where that lies near the starting structure, and from the starting structure too where the guess goes far. A few collinear magnetic orders are tried wherever a moment survives, and the relaxation keeps the starting symmetry unless such an order lowers it. All this is at 0 K, for perfectly ordered crystals, without zero-point energy, spin–orbit coupling or a Hubbard U."}, "values": {"volume_Å3_per_atom": 25.13, "density_g_per_cm3": 3.74, "formation_energy_eV_per_atom": -1.119, "cohesive_energy_eV_per_atom": 3.44, "band_gap_eV": 1.85, "least_direct_gap_eV": 1.89, "formation_energy_with_spin_orbit_eV_per_atom": -1.112, "band_gap_with_spin_orbit_eV": 1.78, "magnetic_order": "none"}, "structure": {"cell": {"a": 6.054, "c": 16.627}, "sites": [["W", "3a", 0, 0, 0], ["Cl", "18f", 0.0042, 0.3112, 0.0796]], "relaxed_in": "r²SCAN+rVV10", "starting_structure": "a measured one from the Crystallography Open Database", "before_relaxation": {"space_group": "R-3", "cell": {"a": 6.088, "c": 16.68}, "sites": [["W", "3a", 0, 0, 0], ["Cl", "18f", 0, 0.295, 0.08]]}}, "measured": ["Measured at an unlisted temperature: a = 6.088 Å and c = 16.680 Å (Recueil des Travaux Chimiques des Pays-Bas et de la Belgique 62, 197, 1943; COD 1537510). Cells that old were often given in kX units, and so may be 0.2% too short. The relaxed volume is 1.4% smaller. In the measured cell, the relaxed fractional coordinates put every atom within 0.09 Å of its measured place."], "notes_on_the_results": {"notes": ["Relaxed WCl₆: space group R-3, 7 atoms in the primitive cell, 25.13 Å³ per atom, 3.74 g/cm³", "Neighbours: W has 6 Cl at 2.29 Å [WCl₆ octahedron]. Cl has 1 W at 2.29 Å.", "The strongest bonds, judged by their lengths, form separate WCl₆ groups, and the shortest contact between those is Cl–Cl at 3.48 Å.", "Formation energy: −1.119 eV per atom, from bcc W (space group Im-3m) and Cl₂ molecules.", "Cohesive energy: 3.44 eV per atom, from free atoms. The elements' own are W 8.40, Cl 1.31. The calculated values leave out spin–orbit coupling, which lowers the cohesive energy of this crystal by 0.09 eV per atom, to 3.35. That estimate combines the change in its formation energy with those in the elements' own cohesive energies.", "Magnetism: no moments survive from a start with parallel spins.", "Band gap (r²SCAN+rVV10): 1.85 eV, indirect, from a point near k = (0.24, 0.35, 1.06) to Γ. The least direct gap is 1.89 eV, at Γ. Here k is in the reciprocal axes of the conventional cell.", "Band gap in r²SCAN+rVV10, with spin–orbit coupling: 1.78 eV, against 1.85 eV without it. With it the least direct gap is 1.79 eV.", "In r²SCAN+rVV10 the coupling raises the formation energy by 0.007 eV per atom, to −1.112."]}, "run_times": {"this_calculation": ["r²SCAN+rVV10 single point, 2 runs (7 atoms): 6 s (4×4×4 k-mesh, spin-polarised) and 6 s (50 k-points) on 4 vCPUs (Intel Xeon).", "r²SCAN+rVV10 relaxation (7 atoms, 4×4×4 k-mesh, 7 steps): 8 s on 4 vCPUs (Intel Xeon).", "r²SCAN+rVV10 relaxation (7 atoms, 6×6×6 k-mesh, 5 steps): 18 s on 16 vCPUs (Intel Xeon).", "r²SCAN+rVV10 single point with band energies, 3 runs (7 atoms, 4×4×4 k-mesh): from 6 s (bands at 56 k-points) to 9 s (bands at 30 k-points) on 4 vCPUs (Intel Xeon), summing to 22 s.", "r²SCAN+rVV10+SOC single point with band energies (7 atoms, 50 k-points, bands at 8 k-points): 5 s on 16 vCPUs (Intel Xeon).", "Together these used 8.9 vCPU-minutes."]}}